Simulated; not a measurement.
{"formula": "Ni8In2Sb", "space_group": "C2/m", "property": "optical response and colour of a metal", "method": {"name": "r²SCAN", "program": "dft", "known_error": "In our tests on 21 metals, its reflectance near 633 nm missed the measured one by 4 percentage points in the median, but by 19 to 28 in copper, TiN and AuAl₂, and in an earlier test by 38 in VN."}, "notes": ["The spectrum is that of independent particles, without local fields or spin–orbit coupling. The free electrons' damping isn't calculated, but taken as 0.1 eV. The transitions between bands are smeared by 0.1 eV, and their lifetimes, which would smooth peaks and dips, are left out.", "A reflectance is a flat surface's at normal incidence, and the colour is that of its mirror reflection in daylight. They and ε are means over polarisations. The film is free-standing and has that mean ε, and the sunlight is AM1.5G. The sphere is far smaller than the wavelength, and a value for a range is a mean over photon energy.", "The lowest plasmon is taken as the first energy at which ε₁ rises through zero with an ε₂ under 2, or under 5 if that zero is sharp. The strongest peak of energy loss can lie far higher. Over 8 eV ε₁ often grazes zero, so the plasmon can be many eV wide, and another zero could have counted. Its energy hasn't been tested against measurement."], "caution": "The crystal's structure or ground state is in some doubt; see the notes after the results.", "structure": {"cell": {"a": 13.227, "b": 3.822, "c": 5.852, "beta": 106.71}, "sites": [["Ni", "4i", 0.0841, 0, 0.455], ["Ni", "4i", 0.1747, 0, 0.9084], ["Ni", "4i", 0.3605, 0, 0.8268], ["Ni", "4i", 0.4657, 0, 0.2828], ["In", "4i", 0.2831, 0, 0.3463], ["Sb", "2a", 0, 0, 0]], "relaxed_in": "r²SCAN", "starting_structure": "a guess, made by putting other elements into a known structure and scaling its cell"}, "values": {"unscreened_plasma_energy_of_free_electrons_eV": 4.42, "least_unscreened_plasma_energy_over_polarisations_eV": 4.24, "polarisation_of_plasmon_and_onset": "in the direction in which the crystal conducts best", "lowest_plasmon_eV": 15.48, "interband_onset_eV": null, "reflectance_percent": {"450 nm": 43, "550 nm": 53, "633 nm": 59, "650 nm": 60}, "permittivity_at_633_nm": {"ε1": -6.2, "ε2": 14}, "interband_ε2": {"0.5 eV": 61, "0.75 eV": 40, "1 eV": 33, "1.25 eV": 27, "1.5 eV": 21, "2 eV": 13, "3 eV": 8.8, "5 eV": 9.2}, "plasmonic_quality_−ε1/ε2_at_633_nm": 0.44, "colour_CIELAB": {"L*": 78, "a*": 1, "b*": 10, "C*": 10}, "sunlight_absorbed_by_an_opaque_piece_percent": 39, "daylight_through_a_10_nm_film_percent": 35, "width_of_hyperbolic_range_eV": 0.0, "absorption_of_a_small_sphere_in_water_um2_per_um3": {"400 to 700 nm": 23, "700 to 1350 nm": 5.5}, "mean_interband_ε2_from_800_to_2500_nm": 34}, "ground_state": {"method": "r²SCAN", "program": "dft", "energy_above_hull_meV_per_atom": 103, "magnetic_order": "none"}, "notes_on_the_results": {"notes": ["The free electrons' plasma energy is 4.42 eV (4.7 nearly perpendicular to the ab plane, 4.3 along b and 4.2 at 6° from a). The plasmon is given for light polarised in the direction in which the crystal conducts best. That polarisation's ε₁ first rises through zero at 3.22 eV, but with an ε₂ of 8.3 that is too damped to count as a plasmon. The lowest zero that is sharp, or has little loss, is the plasmon at 15.48 eV.", "Up to 8 eV, the mean ε₂ of the transitions between bands has a local peak of 10 at 4.7 eV. For light polarised in the direction in which the crystal conducts best, the ε₂ of the transitions between bands is already over 1 at 0.3 eV, the lowest energy that is looked at, so no onset is given. A clear window, in which it stays under 1 just above the plasmon, is looked for only where the plasmon lies under 5 eV.", "At 633 nm, depending on the polarisation, the reflectance runs from 56 to 61%, a contrast of 5 points.", "The absorption of a small sphere of it in water has no strong, clear peak between 0.5 and 5 eV, but rises to 49 μm² per μm³ by 5 eV. The sphere's plasmon needs ε₁ near −3.5 and a small ε₂.", "From 2.72 eV to 3.23 eV, ε₁ is negative for one polarisation and positive for another, and that is the widest of several such stretches. But to count as hyperbolic it has to be larger in size than ε₂ in both, and no such range is 0.05 eV wide. Within that stretch it comes nearest at 2.98 eV, where ε is −1.1 + 8.9i at 8° from a and 1.0 + 8.2i along b.", "The remaining notes are on the crystal's structure and ground state.", "The crystal's relaxation moved far from the starting structure."]}, "run_times": {"this_property": ["r²SCAN single point with independent-particle optics (11 atoms, 450 k-points, 181 bands, k·p interpolation between the k-points): 94 s on 16 vCPUs (AMD EPYC)."]}}